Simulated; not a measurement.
{"formula": "BaAsF", "space_group": "C2/m", "property": "Bader charges", "method": {"name": "r²SCAN+rVV10, with Bader's analysis of the density", "program": "our DFT code", "known_error": "In our tests on over 100 crystals, our DFT code's and VASP's mean charges of an element differed by 0.01 e in the median, and by about 0.3 e at most, in perchlorates, where our DFT code's match a calculation with all the electrons."}, "notes": ["A Bader charge is not an oxidation state: in a salt it's usually smaller, and in an alloy it also counts how the atoms share the space.", "Our own script averages the atoms' charges, and gives any maximum of the density on a bond between two like atoms of a non-metal or metalloid to those atoms.", "Electrons between the atoms, as in an electride, count as an atom's unless the density has a maximum there."], "caution": "The crystal's structure or ground state is in some doubt; see the notes after the results.", "structure": {"cell": {"a": 7.677, "b": 4.525, "c": 8.737, "beta": 106.43}, "sites": [["Ba", "4i", 0.0987, 0, 0.2883], ["As", "4i", 0.3507, 0, 0.0273], ["F", "4i", 0.2, 0, 0.5995]], "relaxed_in": "r²SCAN+rVV10", "starting_structure": "a calculated one from the Alexandria database"}, "values": {"mean_charges_e": {"Ba": 1.52, "As": -0.65, "F": -0.87}, "mean_basin_volumes_Å3": {"Ba": 26.7, "As": 28.3, "F": 17.1}}, "ground_state": {"method": "r²SCAN+rVV10", "program": "our DFT code", "energy_above_hull_meV_per_atom": 118, "magnetic_order": "none"}, "notes_on_the_results": {"notes": ["The remaining notes are on the crystal's structure and ground state.", "The crystal lies 118 meV per atom above another structure of this formula, one from Alexandria in space group Cmcm."]}, "run_times": {"this_property": ["Our DFT code, r²SCAN+rVV10 single point with Bader charges (6 atoms, 605 k-points): 9 s on 16 vCPUs (AMD EPYC)."]}}